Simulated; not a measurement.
{"formula": "FeCo2Ni3", "space_group": "P2_1/m", "property": "relaxed structure and formation energy", "method": {"name": "r²SCAN", "program": "dft", "known_error": "On magnetic metals in our tests, it missed measured formation enthalpies by 0.08 eV per atom and volumes by 2% on average. Its competing phases and elements may have used any of our builds. Put on one zero, their energies agreed within 0.13 meV per atom in nine of ten, but about one magnetic run in fifty ended in another state."}, "notes": ["A learned potential took the relaxation's first steps, and DFT finished it. No distortion of lower symmetry was looked for, except any that an order of spins or orbitals brings, so the crystal may be unstable against one.", "The hull is built from a list of measured and predicted phases of these elements, in the same method. Most of those were relaxed by a learned potential and then loosely by DFT, which in a few left the potential's cell as it was.", "In our tests the cohesive energies of 22 transition metals missed by 0.4 eV per atom on average, and a compound carries its elements' errors in proportion.", "The states at the Fermi level are averaged over about 0.1 eV.", "A label such as Co1 counts that element's sites, in the structure's order.", "The formation energy is relative to ferromagnetic bcc Fe, ferromagnetic fcc Co (lower in r²SCAN than its usual form) and ferromagnetic fcc Ni.", "Our list of phases has no other structure of this formula, so none was compared.", "r²SCAN puts the magnetic metals Cr, Fe and Co too low in energy beside many of their compounds, so one that has been made can seem unstable, most of all where that element is among its competing phases. In our tests, the formation energies of CoSb, Co₂P, Zr₂Co, HfCo₂, FeGe, FeSi and Cr₃Si lay about 0.1 to 0.2 eV per atom above measured ones, but those of Pt's alloys with Cr or Fe (CrPt₃, FePt, FePt₃ and Fe₃Pt) lay about as far below.", "r²SCAN can give a metal moments that are too large, or that the real one lacks, and can choose the wrong order."], "structure": {"cell": {"a": 7.083, "b": 2.468, "c": 7.43, "beta": 90.92}, "sites": [["Fe", "2e", 0.1256, 0.25, 0.2484], ["Co", "2e", 0.1333, 0.25, 0.9176], ["Co", "2e", 0.6217, 0.25, 0.5826], ["Ni", "2e", 0.1284, 0.25, 0.5825], ["Ni", "2e", 0.6252, 0.25, 0.2506], ["Ni", "2e", 0.6231, 0.25, 0.9156]], "relaxed_in": "r²SCAN", "before_relaxation": {"source": "a calculated one from the Alexandria database", "space_group": "P2_1/m", "cell": {"a": 7.112, "b": 2.485, "c": 7.474, "beta": 90.35}, "sites": [["Fe", "2e", 0.1254, 0.25, 0.2495], ["Co", "2e", 0.1271, 0.25, 0.918], ["Co", "2e", 0.6218, 0.25, 0.5837], ["Ni", "2e", 0.1278, 0.25, 0.5824], ["Ni", "2e", 0.6251, 0.25, 0.2504], ["Ni", "2e", 0.6261, 0.25, 0.9156]]}}, "values": {"formation_energy_eV_per_atom": -0.008, "energy_above_hull_meV_per_atom": 84, "cohesive_energy_eV_per_atom": 4.69, "band_gap_eV": 0.0, "states_at_fermi_level_per_eV_per_atom": 0.88, "unenhanced_sommerfeld_coefficient_mJ_per_K2_per_mol_of_atoms": 2.07, "density_g_per_cm3": 8.95, "volume_Å3_per_atom": 10.82, "magnetic_order": "ferromagnetic", "kind_of_order_is_decided_in_this_method": true, "net_moment_μB_per_formula_unit": 8.61, "dimensions_of_bonding": 3, "is_polar": false, "nearest_neighbours_Å": {"Co–Co": 2.44, "Co–Ni": 2.44, "Fe–Co": 2.46, "Ni–Ni": 2.46}, "neighbours": {"Fe": "5 Co (1 at 2.46, 2 at 2.50 and 2 at 2.52 Å), 2 Fe at 2.47 Å and 5 Ni (1 at 2.48, 2 at 2.50 and 2 at 2.53 Å) [cuboctahedron]", "Co1": "5 Ni (2 at 2.44, 2 at 2.47 and 1 at 2.49 Å), 3 Fe (1 at 2.46 and 2 at 2.52 Å) and 4 Co (2 at 2.47 and 2 at 2.58 Å) [cuboctahedron]", "Co2": "4 Co (2 at 2.44 and 2 at 2.47 Å), 6 Ni (2 at 2.47, 2 at 2.49 and 2 at 2.50 Å) and 2 Fe at 2.50 Å [cuboctahedron]", "Ni1": "6 Ni (2 at 2.46, 2 at 2.47 and 2 at 2.50 Å), 3 Fe (1 at 2.48 and 2 at 2.53 Å) and 3 Co (1 at 2.49 and 2 at 2.50 Å) [cuboctahedron]", "Ni2": "7 Ni (4 at 2.46, 2 at 2.47 and 1 at 2.49 Å) and 5 Co (3 at 2.47 and 2 at 2.49 Å) [cuboctahedron]", "Ni3": "3 Co (2 at 2.44 and 1 at 2.47 Å), 7 Ni (2 at 2.46, 2 at 2.47 and 3 at 2.49 Å) and 2 Fe at 2.50 Å [cuboctahedron]"}, "lowest_mixture_of_other_formulas": [{"formula": "FeNi3", "space_group": "Pm-3m", "share_of_atoms": 0.533, "formation_energy_eV_per_atom": -0.13, "structure_is_from": "the Materials Project"}, {"formula": "Co3Ni", "space_group": "P6_3/mmc", "share_of_atoms": 0.4, "formation_energy_eV_per_atom": -0.021, "structure_is_from": "the Materials Project"}, {"formula": "FeCo", "space_group": "Pm-3m", "share_of_atoms": 0.067, "formation_energy_eV_per_atom": -0.219, "structure_is_from": "the Materials Project"}], "energy_above_that_mixture_meV_per_atom": 84}, "run_times": {"relaxation_and_ground_state": ["The learned potential PET-OMat, first guess at the structure, which DFT may not use (12 atoms): 9 s on 4 vCPUs (Intel Xeon).", "r²SCAN single point, 2 runs (12 atoms): 15 s (352 k-points, light settings) and 25 s (84 k-points, spin-polarised) on 4 vCPUs (AMD EPYC).", "r²SCAN single point, 41 runs (spin-polarised): from 11 s (12 atoms, 378 k-points, light settings) to 1.8 min (24 atoms, 189 k-points, light settings) on 16 vCPUs, summing to 23 min.", "r²SCAN relaxation, 4 runs (spin-polarised): from 30 s (12 atoms, 288 k-points, 7 steps) to 3.5 min (24 atoms, 144 k-points, 17 steps) on 16 vCPUs (AMD EPYC), summing to 7.7 min.", "r²SCAN single point with band energies, 2 runs (12 atoms, 700 k-points, bands at 233 k-points, spin-polarised): 29 to 33 s each on 16 vCPUs (AMD EPYC).", "Together these used 8.6 vCPU-hours."]}}